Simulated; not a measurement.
{"formula": "Sc2Mg3Pt4", "space_group": "C2/m", "property": "optical response and colour of a metal", "method": {"name": "r²SCAN", "program": "dft", "known_error": "In our tests on 21 metals, its reflectance near 633 nm missed the measured one by 4 percentage points in the median, but by 19 to 28 in copper, TiN and AuAl₂, and in an earlier test by 38 in VN."}, "notes": ["The spectrum is that of independent particles, without local fields or spin–orbit coupling. The free electrons' damping isn't calculated, but taken as 0.1 eV. The transitions between bands are smeared by 0.1 eV, and their lifetimes, which would smooth peaks and dips, are left out.", "A reflectance is a flat surface's at normal incidence, and the colour is that of its mirror reflection in daylight. They and ε are means over polarisations. The film is free-standing and has that mean ε, and the sunlight is AM1.5G. The sphere is far smaller than the wavelength, and a value for a range is a mean over photon energy.", "The lowest plasmon is taken as the first energy at which ε₁ rises through zero with an ε₂ under 2, or under 5 if that zero is sharp. The strongest peak of energy loss can lie far higher. Over 8 eV ε₁ often grazes zero, so the plasmon can be many eV wide, and another zero could have counted. Its energy hasn't been tested against measurement."], "structure": {"cell": {"a": 8.299, "b": 4.288, "c": 8.642, "beta": 97.75}, "sites": [["Sc", "4i", 0.3296, 0, 0.7889], ["Mg", "2a", 0, 0, 0], ["Mg", "4i", 0.3434, 0, 0.4286], ["Pt", "4i", 0.0143, 0, 0.3321], ["Pt", "4i", 0.3343, 0, 0.1108]], "relaxed_in": "r²SCAN", "starting_structure": "a calculated one from the Alexandria database"}, "values": {"unscreened_plasma_energy_of_free_electrons_eV": 4.16, "least_unscreened_plasma_energy_over_polarisations_eV": 3.18, "polarisation_of_plasmon_and_onset": "in the direction in which the crystal conducts best", "lowest_plasmon_eV": 12.23, "interband_onset_eV": null, "reflectance_percent": {"450 nm": 45, "550 nm": 58, "633 nm": 67, "650 nm": 67}, "permittivity_at_633_nm": {"ε1": -11, "ε2": 15}, "interband_ε2": {"0.5 eV": 66, "0.75 eV": 59, "1 eV": 53, "1.25 eV": 45, "1.5 eV": 25, "2 eV": 14, "3 eV": 8.6, "5 eV": 8.2}, "plasmonic_quality_−ε1/ε2_at_633_nm": 0.73, "colour_CIELAB": {"L*": 81, "a*": 2, "b*": 13, "C*": 14}, "sunlight_absorbed_by_an_opaque_piece_percent": 35, "daylight_through_a_10_nm_film_percent": 35, "width_of_hyperbolic_range_eV": 0.0, "absorption_of_a_small_sphere_in_water_um2_per_um3": {"400 to 700 nm": 24, "700 to 1350 nm": 3.7}, "mean_interband_ε2_from_800_to_2500_nm": 49}, "ground_state": {"method": "r²SCAN", "program": "dft", "energy_above_hull_meV_per_atom": 54, "magnetic_order": "none"}, "notes_on_the_results": {"notes": ["The free electrons' plasma energy is 4.16 eV (5.3 at 40° from c, 3.7 along b and 3.2 at 48° from a). The plasmon is given for light polarised in the direction in which the crystal conducts best. That polarisation's ε₁ first rises through zero at 2.95 eV, but with an ε₂ of 6.9 that is too damped to count as a plasmon. The lowest zero that is sharp, or has little loss, is the plasmon at 12.23 eV.", "For light polarised in the direction in which the crystal conducts best, the ε₂ of the transitions between bands is already over 1 at 0.3 eV, the lowest energy that is looked at, so no onset is given. A clear window, in which it stays under 1 just above the plasmon, is looked for only where the plasmon lies under 5 eV.", "At 633 nm, depending on the polarisation, the reflectance runs from 66 to 68%, a contrast of 2 points.", "The absorption of a small sphere of it in water has no strong, clear peak between 0.5 and 5 eV, but rises to 56 μm² per μm³ by 5 eV. The sphere's plasmon needs ε₁ near −3.5 and a small ε₂.", "From 3.25 eV to 5.20 eV, ε₁ is negative for one polarisation and positive for another, and that is the widest of several such stretches. But to count as hyperbolic it has to be larger in size than ε₂ in both, and no such range is 0.05 eV wide. Within that stretch it comes nearest at 4.54 eV, where ε is −1.1 + 9.0i along b and 1.2 + 9.5i at 29° from a."]}, "run_times": {"this_property": ["r²SCAN single point with independent-particle optics (9 atoms, 400 k-points, 139 bands, k·p interpolation between the k-points): 2.5 min on 4 vCPUs (AMD EPYC)."]}}